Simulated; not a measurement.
{"formula": "Lu2TiO5", "space_group": "Cmcm", "property": "elastic stiffness", "method": {"name": "r²SCAN, from the stresses under small strains with the atoms relaxed, at 0 K", "program": "dft", "known_error": "In our tests of r²SCAN on semiconductors and insulators without moments, the bulk modulus was typically 6% from the measured one (167 crystals), and the shear modulus 4%, mostly too high (57)."}, "notes": ["The remaining notes are on the crystal's structure and ground state.", "In a wide-gap oxide of Ti, V, Nb, Ta, Mo or W, the gap in r²SCAN is typically 0 to 15% below the measured edge of absorption, by our tests."], "caution": "Some of these results are doubtful; see the notes after them.", "values": {"bulk_modulus_GPa": null, "shear_modulus_GPa": null, "young_modulus_GPa": null, "poisson_ratio": null, "elastically_stable": null, "elastic_constants_GPa": null, "density_g_per_cm3": 7.15}, "structure": {"cell": {"a": 4.001, "b": 10.754, "c": 10.31}, "sites": [["Lu", "8f", 0, 0.1428, 0.0691], ["Ti", "4c", 0, 0.8278, 0.25], ["O", "4c", 0, 0.2734, 0.25], ["O", "8f", 0, 0.0501, 0.6226], ["O", "8f", 0, 0.292, 0.5904]], "relaxed_in": "r²SCAN", "starting_structure": "a calculated one from the Materials Project"}, "ground_state": {"method": "r²SCAN", "program": "dft", "energy_above_hull_meV_per_atom": 64, "magnetic_order": "none"}, "notes_on_the_results": {"notes": ["Two cells with opposite strains lie on average 0.99 meV per atom lower than they would if their stress were linear in the strain, so the stresses give no reliable elastic constants. That happens where the structure is a shallow saddle at 0 K, so that a small strain of either sign tips its atoms off their places.", "A linear fit to the stresses all the same gives, in GPa, C₁₁ = 248, C₁₂ = 133, C₁₃ = 86.0, C₂₂ = 283, C₂₃ = 86.2, C₃₃ = 282, C₄₄ = 58.0, C₅₅ = 77.0, C₆₆ = 11.3 (atoms relaxed under strains of about 1%, x along a and y in the plane of a and b). Hill's mean of those gives a bulk modulus of 158 GPa and a shear modulus of 48.9 GPa. These numbers may be far off, and don't count as results.", "The remaining notes are on the crystal's structure and ground state.", "The crystal lies 64 meV per atom above another structure of this formula, one from the Materials Project in space group Pnma."]}, "run_times": {"this_property": ["r²SCAN relaxation in a fixed cell for the elastic constants, 6 runs (16 atoms, 80 k-points): from 28 s (6 steps) to 2.5 min (8 steps) on 4 vCPUs, summing to 8.9 min.", "r²SCAN relaxation in a fixed cell for the elastic constants (16 atoms, 80 k-points, 1 step): 8 s on 16 vCPUs (Intel Xeon Platinum 8488C).", "Together these used 38 vCPU-minutes."]}}